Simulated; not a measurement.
{"formula": "ErPO4", "space_group": "I4_1/amd", "property": "the electronic and static permittivities, Born charges and optical vibrations at Γ", "method": {"name": "the dielectric response, starting from the crystal as relaxed in HSE06+D3", "program": "our DFT code", "run_in": "HSE06+D3", "as_run": ["Our DFT code calculated the response to a field and the vibrations at Γ by perturbation theory in HSE06+D3, for the relaxed crystal."], "by_quantity": ["birefringence: HSE06+D3, of the electrons alone, at long wavelengths; in size", "refractive index: HSE06+D3, of the electrons alone, at long wavelengths"], "in_general": "Perturbation theory gives the electronic permittivity and, except in most magnets, the Born charges. Where it can't take the ground state's functional, another stands in. Harmonic vibrations give the ions' part. Against measurements, r²SCAN's electronic permittivity was typically 5% off (HSE06's 2%), at worst 31% high or 66% low, and the top frequency 3%. Across 120 crystals, r²SCAN's static permittivity was typically 4% off below 20, and 21% above. Our DFT code gives the electrons' response and force constants. A repeat uses VASP. Our own scripts take slopes where runs give only forces or Berry phases, impose symmetry and sum rules, find the modes, and apply Gonze and Lee's formulas.", "caveats": ["Our PAW files hold the 4f electrons of Er in the core, as those of a trivalent ion, so its 4f moments and levels are left out unless a method treats that shell by name."]}, "notes": ["Our DFT code calculated the response to a field and the vibrations at Γ by perturbation theory in HSE06+D3, for the relaxed crystal."], "values": {"electronic_permittivity": 3.03, "static_permittivity": 8.2, "refractive_index": 1.742, "birefringence": 0.091, "lowest_optical_vibration_at_Γ_in_cm⁻¹": 114, "highest_vibration_at_Γ_without_the_longitudinal_shift_in_cm⁻¹": 1098, "highest_vibration_at_Γ_with_the_longitudinal_shift_in_cm⁻¹": 1225}, "structure": {"origin_choice": 2, "cell": {"a": 6.794, "c": 5.943}, "sites": [["Er", "4a", 0, 0.75, 0.125], ["P", "4b", 0, 0.25, 0.375], ["O", "16h", 0, 0.0738, 0.2137]], "relaxed_in": "HSE06+D3", "starting_structure": "a measured one from the Crystallography Open Database"}, "notes_on_the_results": {"notes": ["Electronic permittivity ε∞, with the ions held: 2.93 in the plane of a and b and 3.25 along c, with a mean of 3.03. Well below the gap and above the vibrations, the mean gives a refractive index of 1.742, and the birefringence is 0.091, with the higher index for a field along c.", "Born charges in e, as means over directions: Er +3.90, P +3.73 (principal values +3.41, +3.41 and +4.36), O −1.91 (principal values −2.88, −1.79 and −1.05).", "Static permittivity, with the ions free and the cell held: 7.77 in the plane of a and b and 8.95 along c, with a mean of 8.16. Of the 5.13 that the ions add to the mean, 2.40 comes from the vibration at 207 cm⁻¹ (kinetic energy 49% O, 34% Er and 17% P), 1.53 from that at 272 cm⁻¹ (55% O, 35% Er and 10% P) and 0.50 from that at 1024 cm⁻¹ (59% O and 41% P). The polar vibrations' mean frequency, weighted by what each adds and taken over inverse squares, is 254 cm⁻¹.", "Optical vibrations at Γ, without the longitudinal shift, run from 114 to 1098 cm⁻¹, and number 33. The lowest one's kinetic energy is 100% O, and the highest one's 61% O and 39% P. With the field that a long polar wave brings, the highest frequency in any direction is 1225 cm⁻¹, and that vibration's kinetic energy is 53% O and 47% P."]}, "run_times": {"this_calculation": ["Our DFT code, HSE06+D3 DFPT Γ-point phonons with their ground state (12 atoms, 4×4×4 k-mesh): 4.8 min on 16 vCPUs (Intel Xeon).", "Our DFT code, HSE06 single point (12 atoms, 3×3×3 k-mesh): 10 s on 16 vCPUs (Intel Xeon).", "Our DFT code, HSE06 DFPT permittivity and Born charges with their ground state (12 atoms, 3×3×3 k-mesh, 4×4×4 k-mesh for the field's response in a reduced basis, 8×8×8 k-mesh for the sum of the electric susceptibility, 3×3×3 k-mesh for the exact exchange in that response): 4.9 min on 16 vCPUs (AMD EPYC).", "Together these used 2.6 vCPU-hours."]}}